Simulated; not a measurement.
{"formula": "ScMnAu4", "space_group": "P4/mmm", "property": "Bader charges", "method": {"name": "r²SCAN, with Bader's analysis of the density", "program": "our DFT code", "known_error": "In our tests on over 100 crystals, our DFT code's and VASP's mean charges of an element differed by 0.01 e in the median, and by about 0.3 e at most, in perchlorates, where our DFT code's match a calculation with all the electrons."}, "notes": ["Sites are numbered by element in the order of the structure's list, and are given only where an element's atoms differ by 0.05 e or more.", "A Bader charge is not an oxidation state: in a salt it's usually smaller, and in an alloy it also counts how the atoms share the space.", "Our own script averages the atoms' charges, and gives any maximum of the density on a bond between two like atoms of a non-metal or metalloid to those atoms.", "Electrons between the atoms, as in an electride, count as an atom's unless the density has a maximum there.", "The values leave out spin–orbit coupling.", "The remaining notes are on the crystal's structure and ground state.", "r²SCAN can give a metal moments that are too large, or that the real one lacks, and can choose the wrong order."], "values": {"mean_charges_e": {"Sc": 1.71, "Mn": 1.05, "Au": -0.69}, "charges_of_unlike_sites_e": {"Au1": -0.58, "Au2": -0.79}, "mean_basin_volumes_Å3": {"Sc": 10.1, "Mn": 11.3, "Au": 21.1}}, "structure": {"cell": {"a": 3.497, "c": 8.646}, "sites": [["Sc", "1a", 0, 0, 0], ["Mn", "1d", 0.5, 0.5, 0.5], ["Au", "2g", 0, 0, 0.3403], ["Au", "2h", 0.5, 0.5, 0.1681]], "relaxed_in": "r²SCAN", "starting_structure": "a calculated one from the Open Quantum Materials Database"}, "ground_state": {"method": "r²SCAN", "program": "our DFT code", "energy_above_hull_meV_per_atom": 18, "magnetic_order": "antiferromagnetic"}, "run_times": {"this_property": ["Our DFT code, r²SCAN single point with Bader charges (12 atoms, 392 k-points, spin-polarised): 29 s on 16 vCPUs (AMD EPYC)."]}}